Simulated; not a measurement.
{"formula": "Tl2TbBiSe4", "space_group": "P2/m", "property": "relaxed structure and formation energy", "method": {"name": "r²SCAN+rVV10", "program": "Our DFT code, and our DFT code for spin–orbit coupling"}, "notes": ["A learned potential took the relaxation's first steps, and DFT finished it. No distortion of lower symmetry was looked for, except any that an order of spins or orbitals brings, so the crystal may be unstable against one.", "The values with spin–orbit coupling rest on a further run, with no atom moved. All the others leave it out. In our tests on four compounds of Pb, formation energies lay 0.12 eV per atom below measured enthalpies on average without the coupling, and 0.03 below with it.", "The hull is built from a list of measured and predicted phases of these elements, in the same method. Most of those were relaxed by a learned potential and then loosely by DFT, which in a few left the potential's cell as it was.", "A label such as Tl1 counts that element's sites, in the structure's order.", "Our list of phases has no other structure of this formula, so none was compared.", "Tb is calculated as trivalent, with its 4f electrons held in the core, so their moment and levels are left out. Its PAW file is pslibrary's, regenerated with an added f projector that was set by agreement with VASP.", "Its two gaps alone don't show whether spin–orbit coupling has inverted the bands.", "Without spin–orbit coupling, the gap in r²SCAN+rVV10 of a compound of Pb, Bi or Po can be far wider than the real one, as it is in PbTe and Bi₂Te₃.", "With spin–orbit coupling a gap in r²SCAN+rVV10 is usually too narrow, unless the bands are inverted, so it needn't be nearer the real one than the gap without."], "caution": "Some of these results are doubtful; see the notes after them.", "structure": {"cell": {"a": 7.298, "b": 4.191, "c": 7.995, "beta": 107.59}, "sites": [["Tl", "1a", 0, 0, 0], ["Tl", "1e", 0.5, 0.5, 0], ["Tb", "1f", 0, 0.5, 0.5], ["Bi", "1g", 0.5, 0, 0.5], ["Se", "2m", 0.2306, 0, 0.7094], ["Se", "2n", 0.2555, 0.5, 0.2861]], "relaxed_in": "r²SCAN+rVV10", "before_relaxation": {"source": "a calculated one from the Alexandria database", "space_group": "P2/m", "cell": {"a": 7.399, "b": 4.253, "c": 8.09, "beta": 107.66}, "sites": [["Tl", "1a", 0, 0, 0], ["Tl", "1e", 0.5, 0.5, 0], ["Tb", "1f", 0, 0.5, 0.5], ["Bi", "1g", 0.5, 0, 0.5], ["Se", "2m", 0.2296, 0, 0.7073], ["Se", "2n", 0.2561, 0.5, 0.2882]]}}, "values": {"formation_energy_eV_per_atom": -1.052, "energy_above_hull_meV_per_atom": 3, "band_gap_eV": 0.68, "gap_is_direct": false, "least_direct_gap_eV": 1.39, "density_g_per_cm3": 7.78, "volume_Å3_per_atom": 29.14, "magnetic_order_without_4f_moments": "none", "formation_energy_with_spin_orbit_eV_per_atom": -0.979, "band_gap_with_spin_orbit_eV": 0.13, "least_direct_gap_with_spin_orbit_eV": 0.69, "dimensions_of_bonding": 3, "is_polar": false, "nearest_neighbours_Å": {"Tb–Se": 2.88, "Bi–Se": 2.94, "Tl–Se": 3.24}, "neighbours": {"Tl1": "6 Se (4 at 3.24 and 2 at 3.25 Å) [TlSe₆ octahedron, angles 79 to 101°]", "Tl2": "6 Se at 3.30 Å [TlSe₆ octahedron, angles 79 to 101°]", "Tb": "6 Se (4 at 2.88 and 2 at 2.89 Å) [TbSe₆ octahedron, angles 87 to 93°]", "Bi": "6 Se at 2.94 Å [BiSe₆ octahedron, angles 86 to 94°]", "Se1": "2 Tb at 2.88 Å, 1 Bi at 2.94 Å and 3 Tl (1 at 3.25 and 2 at 3.30 Å)", "Se2": "1 Tb at 2.89 Å, 2 Bi at 2.94 Å and 3 Tl (2 at 3.24 and 1 at 3.30 Å)"}, "lowest_mixture_of_other_formulas": [{"formula": "TlBiSe2", "space_group": "R-3m", "share_of_atoms": 0.5, "formation_energy_eV_per_atom": -0.505, "structure_is_from": "the Materials Project"}, {"formula": "TlTbSe2", "space_group": "R-3m", "share_of_atoms": 0.5, "formation_energy_eV_per_atom": -1.605, "structure_is_from": "the Materials Project"}], "energy_above_that_mixture_meV_per_atom": 3}, "notes_on_the_results": {"notes": ["With a gap as narrow as this crystal's, r²SCAN+rVV10 can put the wrong valley lowest, as it does in Ge.", "Through its 6 Se, Tl1 shares edges with 6 Tl, 4 Tb and 2 Bi, and corners with 6 Bi. Through its 6 Se, Tl2 shares edges with 6 Tl, 2 Tb and 4 Bi, and corners with 6 Tb. Through its 6 Se, Tb shares edges with 6 Tl, 2 Tb and 4 Bi, and corners with 6 Tl. Through its 6 Se, Bi shares edges with 6 Tl, 4 Tb and 2 Bi, and corners with 6 Tl.", "The formation energy is relative to hcp Tl, hcp Tb (with weak ferromagnetic 5d moments in r²SCAN+rVV10; another order or stacking of that metal may lie slightly lower), rhombohedral Bi and trigonal Se.", "Formation energies here have false steps from one lanthanide to the next. The energy above the hull mostly cancels these steps. These calculations overstate the lanthanides' contraction. In our r²SCAN tests against measured cells, insulators' volumes were typically 2% too large with Pr or Nd and 1 to 2% too small with Dy to Tm, against 0.5% too large with Y, La or Lu.", "No moments survive from a start with parallel spins.", "The band gap is indirect, from the zone-boundary point k = (0, 0, 0.5) to the zone-boundary point k = (0.5, 0.5, −0.5). The least direct gap lies at Γ. Here k is in the reciprocal axes of the conventional cell.", "The earlier builds can't add it with PAW files that hold 4f electrons in the core. The two runs' gaps are 0.13 eV with the coupling and 0.66 eV without it. The gap with the coupling is given as it stands, so its difference from the ground state's own gap includes the change of PAW data."], "on_the_method": {"known_error": "On compounds with a large volume per atom in our tests, it missed measured formation enthalpies by 0.06 eV per atom and volumes by 1.7% on average. Its competing phases and elements may have used any of our builds. Put on one zero, their energies agreed within 0.13 meV per atom in nine of ten, but about one magnetic run in fifty ended in another state."}}, "run_times": {"relaxation_and_ground_state": ["The learned potential PET-OMat, first guess at the structure, which DFT may not use (8 atoms): 10 s on 4 vCPUs (AMD EPYC).", "Our DFT code, r²SCAN+rVV10 single point (8 atoms, 36 k-points, spin-polarised): 15 s on 4 vCPUs (Intel Xeon).", "Our DFT code, r²SCAN+rVV10 relaxation (8 atoms, 36 k-points, 6 steps): 18 s on 4 vCPUs (Intel Xeon).", "Our DFT code, r²SCAN+rVV10 relaxation (8 atoms, 168 k-points, 5 steps): 14 s on 16 vCPUs (Intel Xeon).", "Our DFT code, r²SCAN+rVV10 single point with band energies (8 atoms, 36 k-points, bands at 109 k-points): 6 s on 16 vCPUs (AMD EPYC).", "Our DFT code, r²SCAN+rVV10 single point with band energies (8 atoms, 36 k-points, bands at 42 k-points): 6 s on 4 vCPUs (AMD EPYC).", "Our DFT code, r²SCAN+rVV10 single point with band energies (8 atoms, 32 k-points, bands at 12 k-points): 11 s on 4 vCPUs (Intel Xeon).", "Our DFT code, r²SCAN+rVV10+SOC single point with band energies (8 atoms, 32 k-points, bands at 12 k-points, with a search for the band edges over many further k-points): 2.3 min on 4 vCPUs (Intel Xeon).", "Together these used 19 vCPU-minutes."]}}